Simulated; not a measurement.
{"formula": "ScMgCo", "space_group": "I4mm", "property": "magnetic ground state among collinear orders", "method": {"name": "r²SCAN", "program": "dft", "known_error": "On metals of V to Ni other than oxides and halides in our tests, it told rightly whether a magnet has a net moment or is an antiferromagnet in 82 of 96, made strong magnets' net moments 14% too large on average, and gave moments to 13 of 22 that have no magnetic order. Its competing phases and elements may have used any of our builds. Put on one zero, their energies agreed within 0.13 meV per atom in nine of ten, but about one magnetic run in fifty ended in another state."}, "notes": ["The moments are spins alone, and a site's is that within a sphere whose radius is about 0.4 of its atom's shortest bond.", "The polarisation is averaged over about 0.1 eV.", "Moments that are too large can reverse the polarisation's sign, as they do in iron.", "r²SCAN puts the magnetic metals Cr, Fe and Co too low in energy beside many of their compounds, so one that has been made can seem unstable, most of all where that element is among its competing phases.", "In our tests r²SCAN made most magnetic metals' net moments too large, a few by over half. A weak moment can be several times too large, and even a large one may not be real."], "caution": "Some of these results are doubtful; see the notes after them.", "values": {"magnetic_order": "ferromagnetic", "kind_of_order_is_decided_in_this_method": true, "net_moment_μB_per_formula_unit": 0.41, "magnetisation_T": 0.089, "site_moments_μB": {"Sc": -0.31, "Mg": -0.06, "Co": 1.28}, "spin_polarisation_at_fermi_level_percent": 18, "list_of_orders": [{"order": "parallel spins", "energy_meV_per_magnetic_atom": 0}, {"order": "spins opposed in none of the Co–Co pairs at 3.16 Å and half at 5.86 Å", "energy_meV_per_magnetic_atom": 14.2}, {"order": "spins opposed in none of the Co–Co pairs at 3.16 Å and all at 5.86 Å", "energy_meV_per_magnetic_atom": 21}, {"order": "spins opposed in half of the Co–Co pairs at 3.16 Å and half at 5.86 Å", "energy_meV_per_magnetic_atom": 58}, {"order": "spins opposed in all of the Co–Co pairs at 3.16 Å and half at 5.86 Å", "energy_meV_per_magnetic_atom": 109}]}, "structure": {"cell": {"a": 3.154, "c": 10.857}, "sites": [["Sc", "2a", 0, 0, 0], ["Mg", "2a", 0, 0, 0.2746], ["Co", "2a", 0, 0, 0.6301]], "relaxed_in": "r²SCAN", "starting_structure": "a calculated one from the Alexandria database"}, "ground_state": {"method": "r²SCAN", "program": "dft", "energy_above_hull_meV_per_atom": 115}, "notes_on_the_results": {"notes": ["By their coarse meshes of k-points, the list's energies can be several meV off.", "The opposed moments on Sc are too small to count in the order's name, and over 0.5 μB they would make it ferrimagnetic.", "This is the lowest state found from eight collinear starts. The list's distances and energies, per Co, are from rougher runs with fewer k-points, on the structure relaxed from parallel spins. With the two compared states relaxed and with the full k-points, the best other state of short period (spins opposed in none of the pairs at 3.16 Å and all at 5.86 Å) lies 13.3 meV per Co higher. An order that turns over less often, as with two layers up and two down, or unevenly, as with one spin in four, lies closer to parallel spins, at +8.1 meV per Co with the full k-points, but isn't counted as the best other state. The list leaves out further states, from +93 up.", "The best other state, which lay at +21 meV per Co in the rougher runs, has relaxed into a structure that differs from the ground state's by a strain of up to 1.6%. A start with parallel spins that is relaxed from there reaches no clearly lower form."]}}